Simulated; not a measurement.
{"formula": "C18H15Cl6NO5", "space_group": "P1", "property": "relaxed structure and formation energy", "method": {"name": "r²SCAN+rVV10", "program": "dft", "known_error": "On molecular and organic crystals with hydrogen in our tests, none with a Hubbard U, it put 14 formation energies 0.1 eV per atom below their measured enthalpies, and made volumes 5% too small, on average. Its competing phases and elements may have used any of our builds. Put on one zero, their energies agreed within 0.13 meV per atom in nine of ten, but about one magnetic run in fifty ended in another state."}, "notes": ["The hull is built from a list of measured and predicted phases of these elements, in the same method. Most of those were relaxed by a learned potential and then loosely by DFT, which in a few left the potential's cell as it was.", "The formation energy leaves out zero-point energy, which matters with so much hydrogen, and in our tests those of compounds rich in N–H bonds lay 0.06 to 0.19 eV per atom below their measured enthalpies.", "The cohesive energy is relative to free atoms, and not to free molecules.", "An organic compound can lie far above the hull and still keep, since its bonds change only over high barriers.", "The groups are judged by their atoms' distances, and leave out bonds to metals.", "A label such as C1 counts that element's sites, in the structure's order.", "The formation energy is relative to graphite, H₂ molecules, O₂ molecules, N₂ molecules and Cl₂ molecules.", "Our list of phases has no other structure of this formula, so none was compared.", "In a crystal of molecules, the gap in r²SCAN+rVV10 was typically 35 to 45% narrower than by G₀W₀ in our tests."], "values": {"formation_energy_eV_per_atom": -0.325, "energy_above_hull_meV_per_atom": 242, "cohesive_energy_eV_per_atom": 4.78, "band_gap_eV": 3.24, "gap_is_direct": true, "least_direct_gap_eV": 3.24, "density_g_per_cm3": 1.76, "volume_Å3_per_atom": 11.27, "magnetic_order": "none", "covalent_groups_of_non_metals_per_formula_unit": {"C9H7Cl3O3": 1, "C9H8Cl3NO2": 1}, "dimensions_of_bonding": 0, "is_polar": true, "nearest_neighbours_Å": {"H–N": 1.01, "H–O": 1.01, "C–H": 1.08, "C–O": 1.23, "C–N": 1.37, "C–C": 1.38, "C–Cl": 1.72}, "neighbours": {"C1": "1 H at 1.10 Å, 1 O at 1.42 Å and 2 C at 1.52 Å", "C2, C5, C12 and C15": "1 H at 1.08 Å and 2 C at 1.38 to 1.40 Å (C–C–C 120 to 121°)", "C3, C6, C7, C10, C11 and C13": "2 C at 1.38 to 1.41 Å (119 to 122° apart) and 1 Cl at 1.72 to 1.74 Å", "C4 and C14": "3 H at 1.09 Å and 1 C at 1.52 to 1.53 Å", "C8": "1 O at 1.35 Å and 2 C at 1.39 and 1.40 Å", "C9": "1 N at 1.37 Å and 2 C at 1.40 and 1.41 Å", "C16": "1 H at 1.10 Å, 1 N at 1.44 Å and 2 C at 1.52 and 1.53 Å", "C17 and C18": "2 O at 1.23 to 1.31 Å (124 to 125° apart) and 1 C at 1.52 Å", "H1, H2, H4, H5, H6, H7, H8, H9, H12, H13, H14 and H15": "1 C at 1.08 to 1.10 Å", "H3": "1 N at 1.01 Å, facing 1 O at 2.19 Å (N–H···O 164°)", "H10 and H11": "1 O at 1.01 to 1.02 Å, facing 1 O at 1.55 to 1.59 Å (O–H···O 178 to 179°)", "O1": "2 C at 1.35 and 1.42 Å (119° apart)", "O2 and O5": "1 C at 1.23 Å", "O3 and O4": "1 H at 1.01 to 1.02 Å and 1 C at 1.31 Å", "N": "1 H at 1.01 Å and 2 C at 1.37 and 1.44 Å (C–N–C 122°)", "Cl1, Cl2, Cl3, Cl4, Cl5 and Cl6": "1 C at 1.72 to 1.74 Å"}, "lowest_mixture_of_other_formulas": [{"formula": "C", "share_of_atoms": 0.378}, {"formula": "(H3O)Cl", "space_group": "R3m", "share_of_atoms": 0.333, "formation_energy_eV_per_atom": -0.969, "structure_is_from": "the Materials Project"}, {"formula": "NH4(HCl)3Cl", "space_group": "R3c", "share_of_atoms": 0.178, "formation_energy_eV_per_atom": -0.674, "structure_is_by_analogy": true}, {"formula": "CO2", "space_group": "Pa-3", "share_of_atoms": 0.067, "formation_energy_eV_per_atom": -1.384, "structure_is_from": "the Materials Project"}, {"formula": "NH4Cl", "space_group": "P-43m", "share_of_atoms": 0.044, "formation_energy_eV_per_atom": -0.706, "structure_is_from": "the Materials Project"}], "energy_above_that_mixture_meV_per_atom": 242}, "measured": ["Measured at 298 K: a = 7.246 Å, b = 7.277 Å, c = 10.920 Å, α = 98.55°, β = 104.75° and γ = 101.44° (Fomulu et al., Crystal Growth & Design, 2002; COD 4505834). The relaxed volume is 5.0% smaller. In the measured cell, the relaxed fractional coordinates put every atom but H within 0.18 Å of its measured place, and every H within 0.40 Å. A measured place of H is often rough, above all where it was found with X-rays, which hardly see H and put it too near the atom that it is bonded to. One C atom's nearest C in the measured crystal lies at 1.47 Å, and in the relaxed one those two lie 1.52 Å apart. One C atom's nearest Cl in the measured crystal lies at 1.69 Å, and in the relaxed one those two lie 1.73 Å apart. Either the calculation or the measurement may be at fault, since published coordinates are often much less sure than the cell.", "Measured: volume 11.86 Å³/atom (298 K, diffraction)."], "structure": {"cell": {"a": 7.177, "b": 7.045, "c": 10.805, "alpha": 99.06, "beta": 104.46, "gamma": 100.96}, "sites": [["C", "1a", 0, 0, 0], ["C", "1a", -0.0185, 0.4818, 0.5849], ["C", "1a", 0.0092, 0.4897, 0.7168], ["C", "1a", 0.0354, 0.9956, 0.8668], ["C", "1a", 0.0389, 0.0082, 0.2683], ["C", "1a", 0.0664, 0.0181, 0.4015], ["C", "1a", 0.1421, 0.5455, 0.5392], ["C", "1a", 0.1994, 0.0719, 0.2221], ["C", "1a", 0.1969, 0.5631, 0.8093], ["C", "1a", 0.2544, 0.0897, 0.4901], ["C", "1a", 0.3293, 0.6195, 0.6286], ["C", "1a", 0.3562, 0.6297, 0.7614], ["C", "1a", 0.3884, 0.1423, 0.3122], ["C", "1a", 0.3805, 0.6374, 0.1729], ["C", "1a", 0.4156, 0.1501, 0.4441], ["C", "1a", 0.408, 0.6362, 0.037], ["C", "1a", 0.5419, 0.4978, 0.018], ["C", "1a", 0.8693, 0.1423, 0.0161], ["H", "1a", 0.1018, 0.1443, 0.8595], ["H", "1a", 0.1372, 0.9023, 0.8555], ["H", "1a", 0.11, 0.4871, 0.9641], ["H", "1a", 0.2815, 0.7319, 0.1896], ["H", "1a", 0.3147, 0.4881, 0.1796], ["H", "1a", 0.4842, 0.7849, 0.0338], ["H", "1a", 0.504, 0.6909, 0.8273], ["H", "1a", 0.5218, 0.6934, 0.2485], ["H", "1a", 0.562, 0.203, 0.5128], ["H", "1a", 0.6015, 0.1674, 0.9611], ["H", "1a", 0.8096, 0.4768, 0.0752], ["H", "1a", 0.8354, 0.4266, 0.5161], ["H", "1a", 0.8965, 0.936, 0.789], ["H", "1a", 0.8909, 0.948, 0.2026], ["H", "1a", 0.9267, 0.8526, 0.0072], ["O", "1a", 0.1886, 0.0687, 0.0948], ["O", "1a", 0.4789, 0.3266, 0.9553], ["O", "1a", 0.681, 0.0615, 0.9611], ["O", "1a", 0.7295, 0.5795, 0.0805], ["O", "1a", 0.9391, 0.3179, 0.0696], ["N", "1a", 0.2177, 0.5763, 0.9403], ["Cl", "1a", 0.104, 0.5289, 0.3737], ["Cl", "1a", 0.293, 0.1073, 0.6554], ["Cl", "1a", 0.5328, 0.6997, 0.5759], ["Cl", "1a", 0.5914, 0.2195, 0.2579], ["Cl", "1a", 0.8045, 0.4085, 0.7699], ["Cl", "1a", 0.864, 0.939, 0.4551]], "relaxed_in": "r²SCAN+rVV10", "before_relaxation": {"source": "a measured one from the Crystallography Open Database", "space_group": "P1", "cell": {"a": 7.246, "b": 7.277, "c": 10.92, "alpha": 98.55, "beta": 104.75, "gamma": 101.44}, "sites": [["C", "1a", 0, 0, 0], ["C", "1a", 0.0002, 0.4774, 0.5679], ["C", "1a", 0.0297, 0.4889, 0.704], ["C", "1a", 0.0366, 0.9826, 0.8686], ["C", "1a", 0.0434, 0.0109, 0.2629], ["C", "1a", 0.0723, 0.0157, 0.3942], ["C", "1a", 0.149, 0.546, 0.5259], ["C", "1a", 0.1958, 0.0768, 0.2209], ["C", "1a", 0.2104, 0.5639, 0.7912], ["C", "1a", 0.2489, 0.0868, 0.4809], ["C", "1a", 0.3425, 0.6167, 0.6118], ["C", "1a", 0.3684, 0.6264, 0.742], ["C", "1a", 0.3861, 0.1417, 0.3111], ["C", "1a", 0.3872, 0.6414, 0.1491], ["C", "1a", 0.4148, 0.1434, 0.4346], ["C", "1a", 0.4204, 0.6248, 0.0162], ["C", "1a", 0.5453, 0.4905, 0.0036], ["C", "1a", 0.8697, 0.141, 0.009], ["H", "1a", 0.1017, 0.1062, 0.8597], ["H", "1a", 0.1181, 0.8949, 0.8612], ["H", "1a", 0.1465, 0.5088, 0.9321], ["H", "1a", 0.3059, 0.729, 0.1579], ["H", "1a", 0.3231, 0.5177, 0.1583], ["H", "1a", 0.4903, 0.7512, 0.0097], ["H", "1a", 0.4941, 0.6757, 0.7994], ["H", "1a", 0.5117, 0.6882, 0.215], ["H", "1a", 0.5416, 0.181, 0.4915], ["H", "1a", 0.6271, 0.1467, 0.9625], ["H", "1a", 0.7997, 0.4939, 0.0549], ["H", "1a", 0.8762, 0.4217, 0.5096], ["H", "1a", 0.9132, 0.9358, 0.8018], ["H", "1a", 0.9182, 0.9619, 0.2046], ["H", "1a", 0.9351, 0.8744, 0.0109], ["O", "1a", 0.1866, 0.0704, 0.093], ["O", "1a", 0.4839, 0.3256, 0.9487], ["O", "1a", 0.6901, 0.0658, 0.955], ["O", "1a", 0.7344, 0.5722, 0.0639], ["O", "1a", 0.9414, 0.3113, 0.0594], ["N", "1a", 0.234, 0.5699, 0.92], ["Cl", "1a", 0.1162, 0.5351, 0.3639], ["Cl", "1a", 0.2965, 0.1034, 0.6457], ["Cl", "1a", 0.5394, 0.7012, 0.5622], ["Cl", "1a", 0.5827, 0.2222, 0.2546], ["Cl", "1a", 0.8265, 0.4063, 0.7532], ["Cl", "1a", 0.8715, 0.9411, 0.4487]]}}, "notes_on_the_results": {"notes": ["DFT reaches this structure both by itself and after a learned potential has taken the relaxation's first steps. No distortion of lower symmetry was looked for, except any that an order of spins or orbitals brings, so the crystal may be unstable against one.", "The strongest bonds, judged by their lengths, form separate C₉H₈O₂NCl₃ and C₉H₇O₃Cl₃ groups, and the shortest contact between those is H–O at 1.55 Å. Between atoms other than H it is O–O at 2.57 Å.", "No moments survive from a start with parallel spins.", "The band gap is direct, at a point near k = (−0.53, 0.34, 0.17). The valence bands are as high at the zone-boundary point k = (−0.5, 0.5, 0.5), to within 0.01 eV. Here k is in the reciprocal axes of the conventional cell."]}, "run_times": {"relaxation_and_ground_state": ["The learned potential PET-MAD, first guess at the structure, which DFT may not use (45 atoms): 48 s on 4 vCPUs (AMD EPYC).", "r²SCAN+rVV10 single point, 2 runs (45 atoms, spin-polarised): 19 s (18 k-points) and 24 s (24 k-points) on 16 vCPUs (AMD EPYC).", "r²SCAN+rVV10 relaxation, 4 runs (45 atoms): from 15 s (24 k-points, 2 steps) to 34 s (18 k-points, 12 steps) on 16 vCPUs (AMD EPYC), summing to 1.9 min.", "r²SCAN+rVV10 single point with band energies, 3 runs (45 atoms, 24 k-points): from 21 s (bands at 30 k-points) to 53 s (bands at 111 k-points) on 16 vCPUs (AMD EPYC), summing to 99 s.", "Together these used 71 vCPU-minutes."]}}